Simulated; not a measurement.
{"material": "amorphous Ho₀.₇Si₀.₃O₁.₆₅ on GaN", "family": "amorphous insulators on GaN and silicon carbide", "design": {"channel": "GaN", "host": "Ho", "guest": "Si", "share": 0.3, "nitrogen": 0}, "what": "one cell of amorphous Ho₀.₇Si₀.₃O₁.₆₅", "formula": "Ho28O66Si12", "method": "Quenched from the melt with the learned potential PET-MAD, which also gave the vibrations, and relaxed with its cell in r²SCAN (our DFT code). The gap with vibrations is from one snapshot, so its difference from the gap at rest is noisy. A gap is at Γ. It passes over one filled level for every 20 anions, and up to as many empty ones that are spread over fewer than ten atoms. The optical permittivity is from r²SCAN in VASP.", "check_against_measurements": {"summary": "Barriers for holes were compared with 18 photoemission values from three groups, mostly of simple oxides on GaN. A change of insulator within one group's values was 0.63 eV off, against 1.03 eV for predicting no change, but among the metal oxides alone it was hardly better than predicting no change. Barriers for electrons failed the same check (1.6 eV off, no better than no change), and oxynitrides, the interface's own dipole and the other properties are unchecked.", "properties": {"barrier for holes": {"bar": "missed, with an error in a change of 0.63 eV, where 0.5 was allowed and predicting no change gives 1.03", "least_change_taken_as_resolved": "0.65 eV"}}, "failed": {"barrier for electrons": "an error in a change of 1.63 eV, against a bar of 0.50 and 1.60 for predicting no change"}}, "known_limit": "Against 12 measured cases on GaN and SiC, ten of this method's conduction edges were within about 0.8 eV, as often high as low. MgO's was about 3 eV too low, and that of an oxide of Al and Ti 1.5 eV too high. So a change in the barrier for electrons between insulators was no better than predicting none. Where our DFT code holds a lanthanide's 4f shell in the core, it uses pslibrary's PAW files with an added f projector. That projector was set by agreement with VASP, so a repeat in VASP isn't wholly independent.", "caveats": ["The learned potential treated Ho as Y. DFT has Ho with its 4f shell in the core, so the edges leave out any 4f levels.", "By our own rule, a cell is partly crystallised if its cations' strongest Bragg peak is over half a perfect crystal's. Glassy ones have 0.15 to 0.4 of it, and some lie between.", "The hybrid's gaps of these glasses can miss those of real films by about 2 eV either way. Silica's is 9.9 eV against a measured 8.9 (Afanas'ev and Stesmans, 2000), and MgO's barriers on GaN are 2.3 eV for holes and 0.1 for electrons, against a measured 1.2 and 2.8 (Supardan and colleagues, 2019)."], "quench_ps": 13.8, "partly_crystallised": false, "density_g_cm3": 6.89, "optical_permittivity_zz": 3.35, "gap_ev": {"r2scan": 4.216, "hse06": 5.24, "dielectric_dependent_pbe0": 6.422, "dielectric_dependent_pbe0_with_vibrations": 6.262}, "cations": {"Ho": {"anions_around": 6.714, "median_bond_angstrom": 2.319}, "Si": {"anions_around": 4.083, "median_bond_angstrom": 1.635}}, "largest_force_left_ev_angstrom": 0.018, "structure_from_learned_potential": {"lattice_angstrom": [[11.427, 0.0, 0.0], [0.0, 11.427, 0.0], [0.0, 0.0, 11.427]], "sites_fractional": [["Si", 0.8999, 0.6563, 0.9064], ["Ho", 0.3778, 0.0918, 0.3789], ["Ho", 0.7731, 0.0659, 0.1619], ["Si", 0.6909, 0.2565, 0.6999], ["O", 0.5096, 0.8095, 0.7018], ["Si", 0.1487, 0.7344, 0.7264], ["Si", 0.5441, 0.2613, 0.1529], ["Ho", 0.4057, 0.4735, 0.3393], ["O", 0.0045, 0.9636, 0.4812], ["O", 0.4658, 0.3011, 0.0392], ["O", 0.2788, 0.004, 0.235], ["Si", 0.4967, 0.6933, 0.2257], ["O", 0.6229, 0.9626, 0.2538], ["Si", 0.5514, 0.6768, 0.7367], ["O", 0.2356, 0.1067, 0.5036], ["O", 0.6683, 0.6662, 0.8126], ["O", 0.2535, 0.3531, 0.648], ["O", 0.0213, 0.7108, 0.3342], ["O", 0.767, 0.5611, 0.2822], ["Ho", 0.4254, 0.7705, 0.5127], ["O", 0.3461, 0.5657, 0.5207], ["Ho", 0.4298, 0.4932, 0.9851], ["O", 0.9504, 0.1014, 0.7151], ["O", 0.693, 0.9305, 0.822], ["O", 0.1937, 0.7458, 0.8659], ["Si", 0.6887, 0.0324, 0.9238], ["Ho", 0.6843, 0.5901, 0.4557], ["Ho", 0.5958, 0.9897, 0.648], ["O", 0.8922, 0.7954, 0.9056], ["Ho", 0.1685, 0.9492, 0.5762], ["Ho", 0.4668, 0.1968, 0.8629], ["O", 0.7106, 0.9377, 0.0386], ["O", 0.261, 0.193, 0.816], ["O", 0.4484, 0.0383, 0.7577], ["O", 0.8143, 0.3241, 0.7318], ["O", 0.6215, 0.4786, 0.9962], ["Ho", 0.6834, 0.3107, 0.4035], ["O", 0.6956, 0.7893, 0.4085], ["O", 0.6272, 0.7445, 0.1828], ["Ho", 0.8911, 0.8151, 0.4502], ["Ho", 0.369, 0.8799, 0.8249], ["O", 0.8033, 0.1407, 0.3542], ["O", 0.5893, 0.3522, 0.7371], ["O", 0.8795, 0.5776, 0.7923], ["Ho", 0.9365, 0.502, 0.3529], ["Ho", 0.9438, 0.4986, 0.6307], ["O", 0.411, 0.8055, 0.2168], ["Ho", 0.7269, 0.4703, 0.8495], ["O", 0.9647, 0.1299, 0.1953], ["O", 0.8768, 0.3789, 0.9726], ["Ho", 0.1809, 0.287, 0.4822], ["O", 0.1985, 0.9787, 0.7772], ["O", 0.6843, 0.2355, 0.1295], ["O", 0.805, 0.4246, 0.4927], ["O", 0.1259, 0.7645, 0.0908], ["Si", 0.6894, 0.8409, 0.2766], ["Ho", 0.0742, 0.4276, 0.0369], ["O", 0.4787, 0.8311, 0.9743], ["O", 0.0844, 0.1089, 0.9448], ["O", 0.8295, 0.855, 0.2433], ["O", 0.0421, 0.8223, 0.6896], ["O", 0.5667, 0.6215, 0.6077], ["O", 0.1124, 0.6071, 0.6792], ["Ho", 0.4546, 0.9733, 0.114], ["O", 0.162, 0.2957, 0.1281], ["Ho", 0.6611, 0.7719, 0.9746], ["Ho", 0.8891, 0.9251, 0.7629], ["O", 0.7918, 0.9401, 0.5956], ["O", 0.8141, 0.0995, 0.9473], ["O", 0.2349, 0.5623, 0.011], ["O", 0.5642, 0.0808, 0.9781], ["O", 0.0292, 0.6174, 0.9545], ["Ho", 0.2246, 0.7876, 0.2602], ["O", 0.3, 0.0378, 0.9784], ["Ho", 0.1542, 0.1183, 0.1314], ["Ho", 0.9365, 0.2223, 0.8655], ["O", 0.9764, 0.5235, 0.1677], ["Ho", 0.8873, 0.1004, 0.5362], ["O", 0.5086, 0.6559, 0.3631], ["Ho", 0.1756, 0.6245, 0.4802], ["O", 0.1029, 0.3576, 0.838], ["O", 0.8663, 0.3355, 0.2685], ["O", 0.3539, 0.3852, 0.8392], ["Ho", 0.7633, 0.4404, 0.1272], ["O", 0.4532, 0.5952, 0.8005], ["O", 0.0707, 0.4593, 0.4868], ["Si", 0.9219, 0.2102, 0.3045], ["O", 0.5609, 0.3684, 0.2485], ["O", 0.2699, 0.782, 0.6648], ["O", 0.0078, 0.2201, 0.4154], ["O", 0.2532, 0.6047, 0.3078], ["Si", 0.2325, 0.3314, 0.7861], ["O", 0.4817, 0.1483, 0.2145], ["O", 0.245, 0.8171, 0.446], ["Ho", 0.4375, 0.4598, 0.6429], ["O", 0.4564, 0.5792, 0.157], ["O", 0.5501, 0.4261, 0.4779], ["Ho", 0.942, 0.7086, 0.1596], ["O", 0.6889, 0.1953, 0.5709], ["O", 0.4723, 0.9585, 0.4971], ["O", 0.8091, 0.6241, 0.0138], ["Si", 0.1578, 0.6759, 0.9844], ["O", 0.6582, 0.148, 0.7867], ["O", 0.3322, 0.2954, 0.3794], ["Si", 0.2041, 0.0759, 0.8763], ["O", 0.8755, 0.6378, 0.5211]]}, "structure_after_r2scan": {"lattice_angstrom": [[11.137, 0.107, 0.087], [0.107, 11.354, 0.064], [0.087, 0.064, 11.458]], "sites_fractional": [["Si", 0.8983, 0.6572, 0.91], ["Ho", 0.3816, 0.087, 0.3733], ["Ho", 0.7724, 0.0612, 0.161], ["Si", 0.6928, 0.2573, 0.701], ["O", 0.5127, 0.8116, 0.6993], ["Si", 0.1516, 0.7344, 0.7289], ["Si", 0.5447, 0.2625, 0.1481], ["Ho", 0.4084, 0.4756, 0.3404], ["O", 0.0076, 0.961, 0.4783], ["O", 0.4628, 0.3074, 0.0375], ["O", 0.2795, 0.0028, 0.2339], ["Si", 0.4984, 0.6922, 0.2247], ["O", 0.6168, 0.9642, 0.261], ["Si", 0.5541, 0.6776, 0.7367], ["O", 0.2356, 0.1046, 0.4979], ["O", 0.6709, 0.6667, 0.8148], ["O", 0.259, 0.3489, 0.6446], ["O", 0.0229, 0.7071, 0.3415], ["O", 0.786, 0.5763, 0.2799], ["Ho", 0.4273, 0.7676, 0.5138], ["O", 0.3469, 0.5714, 0.5198], ["Ho", 0.4286, 0.4968, 0.9844], ["O", 0.9505, 0.1059, 0.7116], ["O", 0.6889, 0.9304, 0.8247], ["O", 0.1933, 0.7485, 0.8689], ["Si", 0.6829, 0.0373, 0.9212], ["Ho", 0.6889, 0.5873, 0.4543], ["Ho", 0.5955, 0.9882, 0.6448], ["O", 0.8824, 0.7967, 0.9072], ["Ho", 0.1716, 0.9482, 0.5753], ["Ho", 0.4651, 0.2079, 0.8581], ["O", 0.6876, 0.9441, 0.0434], ["O", 0.2609, 0.1969, 0.8211], ["O", 0.4509, 0.0459, 0.756], ["O", 0.8161, 0.3298, 0.7271], ["O", 0.622, 0.4779, 0.9964], ["Ho", 0.6798, 0.3053, 0.4055], ["O", 0.6945, 0.7893, 0.4135], ["O", 0.6312, 0.7474, 0.1838], ["Ho", 0.8905, 0.8122, 0.4577], ["Ho", 0.3702, 0.8853, 0.8237], ["O", 0.8016, 0.134, 0.3559], ["O", 0.5843, 0.3503, 0.7393], ["O", 0.8842, 0.5768, 0.7972], ["Ho", 0.9423, 0.4812, 0.3532], ["Ho", 0.9483, 0.4975, 0.6355], ["O", 0.4087, 0.8044, 0.2136], ["Ho", 0.7281, 0.4712, 0.8502], ["O", 0.9651, 0.1255, 0.1935], ["O", 0.8727, 0.3789, 0.9711], ["Ho", 0.1858, 0.2851, 0.4819], ["O", 0.1962, 0.9842, 0.773], ["O", 0.6868, 0.2314, 0.1183], ["O", 0.8041, 0.4202, 0.4856], ["O", 0.1201, 0.7654, 0.097], ["Si", 0.6884, 0.8418, 0.2813], ["Ho", 0.0764, 0.4254, 0.0287], ["O", 0.476, 0.8285, 0.9714], ["O", 0.0778, 0.1114, 0.9436], ["O", 0.8309, 0.8592, 0.2457], ["O", 0.0408, 0.8229, 0.691], ["O", 0.5716, 0.6201, 0.6089], ["O", 0.118, 0.6069, 0.6807], ["Ho", 0.461, 0.9716, 0.11], ["O", 0.1647, 0.2911, 0.1182], ["Ho", 0.6634, 0.7754, 0.9736], ["Ho", 0.889, 0.9307, 0.7681], ["O", 0.7953, 0.9409, 0.5998], ["O", 0.8198, 0.0852, 0.9477], ["O", 0.2363, 0.5638, 0.016], ["O", 0.553, 0.0882, 0.9716], ["O", 0.0291, 0.6185, 0.9593], ["Ho", 0.2209, 0.7921, 0.2621], ["O", 0.2945, 0.0307, 0.9765], ["Ho", 0.1553, 0.1139, 0.1265], ["Ho", 0.9309, 0.2216, 0.8644], ["O", 0.9838, 0.5096, 0.1687], ["Ho", 0.8898, 0.0978, 0.535], ["O", 0.5124, 0.6547, 0.362], ["Ho", 0.1708, 0.627, 0.4769], ["O", 0.0925, 0.3602, 0.827], ["O", 0.8543, 0.3301, 0.2668], ["O", 0.3455, 0.3938, 0.8387], ["Ho", 0.7619, 0.441, 0.1264], ["O", 0.4527, 0.5964, 0.7996], ["O", 0.0754, 0.458, 0.4908], ["Si", 0.919, 0.2055, 0.3021], ["O", 0.569, 0.3673, 0.2458], ["O", 0.275, 0.7856, 0.6682], ["O", 0.0083, 0.2265, 0.4085], ["O", 0.2562, 0.6073, 0.3084], ["Si", 0.2289, 0.3341, 0.7822], ["O", 0.4805, 0.1499, 0.2096], ["O", 0.2447, 0.8154, 0.4482], ["Ho", 0.4356, 0.4647, 0.6436], ["O", 0.4621, 0.5771, 0.1573], ["O", 0.5503, 0.428, 0.4781], ["Ho", 0.9319, 0.6938, 0.1741], ["O", 0.6875, 0.1936, 0.5744], ["O", 0.4707, 0.9575, 0.4984], ["O", 0.8063, 0.6224, 0.0181], ["Si", 0.1568, 0.6797, 0.99], ["O", 0.6693, 0.1508, 0.7942], ["O", 0.3395, 0.2954, 0.3794], ["Si", 0.201, 0.077, 0.875], ["O", 0.8734, 0.6347, 0.5299]]}, "run_times": ["r²SCAN and HSE06 on the channel's crystal in our DFT code (4 atoms): 11 s on 16 vCPUs (Intel Xeon).", "melt, quench and vibrations of the glass with PET-MAD, 6 runs (106 atoms): 1,112 to 1,254 s each on 4 vCPUs (Intel Xeon).", "r²SCAN relaxation of the glass in our DFT code, 6 runs (106 atoms): 149 to 570 s each on 16 vCPUs (Intel Xeon).", "levels of the glass in our DFT code, once with HSE06 and twice with dielectric-dependent PBE0, 6 runs (106 atoms): 219 to 555 s each on 16 vCPUs (AMD EPYC, Intel Xeon).", "melt and quench of the insulator on the channel with PET-MAD, 10 runs (283 atoms): 516 to 6,582 s each on 16 vCPUs (AMD EPYC, Intel Xeon).", "r²SCAN relaxation of the stack in our DFT code, 10 runs (373 atoms): 454 to 994 s each on 16 vCPUs (Intel Xeon)."]}